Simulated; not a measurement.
{"formula": "CuNbF6", "space_group": "Fm-3m", "property": "refractive index and optical absorption", "method": {"name": "r²SCAN by independent particles, moved to HSE06's gap, without excitons, local fields, phonons or spin–orbit coupling", "program": "dft", "known_error": "In our tests on 54 crystals with direct gaps over 1.2 eV, it missed the refractive index measured below the gap by 3% on average, while Abbe numbers were about a quarter too high, and absorption near the edge was often only half the measured."}, "notes": ["The onsets share the error of HSE06's gap. In our tests on nine compounds of Cu with an early transition metal, HSE06 was usually too wide, by 0.3 eV on average, and in two such oxides of Ag it was within 0.25.", "The remaining notes are on the crystal's structure and ground state.", "r²SCAN puts Cu's and Ag's filled d levels too high, so such a compound's gap is typically 1 to 2 eV too narrow, and can close."], "caution": "Some of these results are doubtful; see the notes after them.", "structure": {"cell": {"a": 8.13}, "sites": [["Cu", "4a", 0, 0, 0], ["Nb", "4b", 0.5, 0.5, 0.5], ["F", "24e", 0.2643, 0, 0]], "relaxed_in": "r²SCAN", "starting_structure": "a calculated one from the Open Quantum Materials Database"}, "values": {"refractive_index_at_long_wavelengths": 1.84, "electronic_permittivity": 3.39, "refractive_index_at_589_nm": 2.29, "abbe_number": null, "onset_of_direct_absorption_at_1_per_μm_eV": 2.5, "onset_above_band_gap_eV": 0.54, "onset_of_direct_absorption_at_10_per_μm_eV": 2.53, "direct_absorption_at_589_nm_per_μm": 0.59, "efficiency_of_an_ideal_solar_cell_0.5_μm_thick_by_direct_absorption_percent": 9.6}, "ground_state": {"method": "r²SCAN", "program": "dft", "energy_above_hull_meV_per_atom": 46, "magnetic_order": "none"}, "notes_on_the_results": {"notes": ["Every transition is moved up by 1.25 eV, which makes the least direct gap 1.95 eV, as in HSE06. That is also its band gap.", "The transition across r²SCAN's least direct gap, at L, is forbidden or nearly so: its Kane energy 2|p|²/m is under 0.01 eV. No transition at that point up to 3.0 eV higher has a mean Kane energy of 1 eV.", "Direct absorption that is under 1 per μm, but can still matter in a thick piece, begins at the least direct gap of 1.95 eV.", "Up to 9 eV, the mean ε₂, smoothed, has peaks of 15 at 2.6 eV, 0.83 at 4.9 eV, 2.7 at 6.2 eV and 7.2 at 8.3 eV.", "Light of 589 nm lies above the direct gap, so the index there is the real part of a complex one, which we haven't tested and which can change fast with the wavelength. The index rises by 2.6963 from 656 to 486 nm, for an Abbe number of 0.5, which doesn't count, since the crystal absorbs at or near those wavelengths.", "Sunlight (AM1.5G) offers 15.7 mA/cm² above the band gap of 1.95 eV, of which a film 500 nm thick on a mirror, with no reflection at its front, absorbs 6.4. With only the radiative loss of a perfect absorber with that gap, a film's efficiency would be 9.6%. That is as uncertain as the absorption near the edge.", "At photon energies where a polarisation has a negative ε₁ and an ε₂ under 0.05, it reflects light and hardly absorbs it, so its k counts as zero in the absorption, the onsets and the efficiency. That holds for a uniform film, and for these smeared lines, which have no far tails. Lines with tails could absorb much of that light, and so could a film of very fine grains, unless all three ε₁ are negative. Counting that k would raise the efficiency from 9.6 to 11.6%.", "The shift exceeds the gap that it corrects, so the strength of the absorption near the edge is uncertain.", "Spin–orbit coupling, which is left out, narrows the band gap by 0.05 eV, and may move the onsets by as much."]}, "run_times": {"this_property": ["HSE06 single point with band energies (8 atoms, 5×5×5 k-mesh, bands at 3 k-points): 16 s on 16 vCPUs (AMD EPYC).", "r²SCAN single point with independent-particle optics, 2 runs (8 atoms, 6×6×6 k-mesh): 5 s (1 k-point for the optics, 17 empty bands) and 67 s (33 empty bands) on 4 vCPUs (AMD EPYC).", "Together these used 9.1 vCPU-minutes."]}}